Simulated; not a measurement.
{"formula": "Sm3CuSnS7", "space_group": "P6_3", "property": "infrared spectrum", "method": {"name": "r²SCAN, from the harmonic vibrations at Γ and the Born charges", "program": "our DFT code", "known_error": "In our tests of r²SCAN on 200 measured infrared and Raman lines of 41 crystals, half of the frequencies were within 1.6% and nine in ten within 7%, soft ones worst, but no intensity was compared with a measurement; none of those tests used our PAW files with 4f in the core."}, "notes": ["By symmetry, the optical modes are 12E2, seen in Raman spectra alone; 11A + 11E1, seen in both Raman and infrared spectra; and 12B, seen in neither.", "Only a few kinds of bond are examined in naming a mode's motion, so it may also stretch others.", "The lines are at their harmonic, transverse frequencies. Stability away from Γ wasn't calculated. Intensities are areas, averaged over directions and for a mole of the formula as it's written. A relative one has the largest as 100, and is null where symmetry forbids the line. Brackets give the direction of the field that is absorbed. Only the main shares of the kinetic energy are given.", "The values leave out spin–orbit coupling.", "The remaining notes are on the crystal's structure and ground state.", "Sm is calculated as trivalent, with its 4f electrons held in the core, so their moment and levels are left out. Its PAW file is pslibrary's, regenerated with an added f projector that was set by agreement with VASP.", "Sm's empty 4f level may really lie below the conduction band, and narrow the gap.", "r²SCAN puts Cu's and Ag's filled d levels too high, so such a compound's gap is typically 0.6 to 1.1 eV too narrow, and can close.", "The ground state's values with spin–orbit coupling are our DFT code's without it, plus the changes that VASP finds in r²SCAN, since our DFT code can't add it with our PAW files that hold 4f electrons in the core."], "structure": {"cell": {"a": 9.921, "c": 6.256}, "sites": [["Sm", "6c", 0.1484, 0.3596, 0], ["Cu", "2a", 0, 0, 0.0981], ["Sn", "2b", "1/3", "2/3", 0.4317], ["S", "2b", "1/3", "2/3", 0.8114], ["S", "6c", 0.0851, 0.5645, 0.2585], ["S", "6c", 0.1103, 0.2574, 0.5715]], "relaxed_in": "r²SCAN", "starting_structure": "a calculated one from the Materials Project"}, "values": {"infrared_active_lines": 22, "strongest_line_cm-1": 222, "its_intensity_km_per_mol": 1375, "total_intensity_km_per_mol": 4734, "highest_polar_longitudinal_frequency_cm-1": 394, "lines": [{"frequency_cm-1": 41, "symmetry": "A (∥ c)", "relative_intensity": 0, "raman_active": true, "kinetic_energy": "Sm 85%"}, {"frequency_cm-1": 63, "symmetry": "B", "relative_intensity": null, "raman_active": false, "kinetic_energy": "Cu 96%"}, {"frequency_cm-1": 70, "symmetry": "E2", "relative_intensity": null, "raman_active": true, "kinetic_energy": "Sm 68%, S 16%"}, {"frequency_cm-1": 74, "symmetry": "A (∥ c)", "relative_intensity": 2, "raman_active": true, "kinetic_energy": "Cu 86%"}, {"frequency_cm-1": 75, "symmetry": "E1 (⊥ c)", "relative_intensity": 0, "raman_active": true, "kinetic_energy": "Sm 77%"}, {"frequency_cm-1": 79, "symmetry": "B", "relative_intensity": null, "raman_active": false, "kinetic_energy": "Sm 92%"}, {"frequency_cm-1": 79, "symmetry": "E2", "relative_intensity": null, "raman_active": true, "kinetic_energy": "Sm 49%, Sn 38%"}, {"frequency_cm-1": 83, "symmetry": "B", "relative_intensity": null, "raman_active": false, "kinetic_energy": "Sm 54%, Sn 32%"}, {"frequency_cm-1": 88, "symmetry": "E1 (⊥ c)", "relative_intensity": 2, "raman_active": true, "kinetic_energy": "Sn 47%, Sm 32%, S 17%"}, {"frequency_cm-1": 94, "symmetry": "E2", "relative_intensity": null, "raman_active": true, "kinetic_energy": "Sm 83%"}, {"frequency_cm-1": 100, "symmetry": "E2", "relative_intensity": null, "raman_active": true, "kinetic_energy": "Sm 51%, S 23%"}, {"frequency_cm-1": 105, "symmetry": "E1 (⊥ c)", "relative_intensity": 4, "raman_active": true, "kinetic_energy": "Sm 63%, Cu 23%"}, {"frequency_cm-1": 113, "symmetry": "E2", "relative_intensity": null, "raman_active": true, "kinetic_energy": "Cu 48%, S 29%, Sm 19%"}, {"frequency_cm-1": 119, "symmetry": "A (∥ c)", "relative_intensity": 3, "raman_active": true, "kinetic_energy": "Sn 49%, Sm 26%, S 25%"}, {"frequency_cm-1": 120, "symmetry": "E1 (⊥ c)", "relative_intensity": 16, "raman_active": true, "kinetic_energy": "Sm 46%, Cu 29%, S 25%"}, {"frequency_cm-1": 128, "symmetry": "B", "relative_intensity": null, "raman_active": false, "kinetic_energy": "Sm 88%"}, {"frequency_cm-1": 146, "symmetry": "B", "relative_intensity": null, "raman_active": false, "kinetic_energy": "Sm 50%, Sn 34%, S 15%"}, {"frequency_cm-1": 152, "symmetry": "A (∥ c)", "relative_intensity": 7, "raman_active": true, "kinetic_energy": "Sm 92%"}, {"frequency_cm-1": 177, "symmetry": "B", "relative_intensity": null, "raman_active": false, "kinetic_energy": "S 95%"}, {"frequency_cm-1": 183, "symmetry": "A (∥ c)", "relative_intensity": 0, "raman_active": true, "kinetic_energy": "S 90%"}, {"frequency_cm-1": 184, "symmetry": "E2", "relative_intensity": null, "raman_active": true, "kinetic_energy": "S 84%"}, {"frequency_cm-1": 185, "symmetry": "E1 (⊥ c)", "relative_intensity": 0, "raman_active": true, "kinetic_energy": "S 87%"}, {"frequency_cm-1": 188, "symmetry": "A (∥ c)", "relative_intensity": 53, "raman_active": true, "kinetic_energy": "S 75%, Sm 19%"}, {"frequency_cm-1": 198, "symmetry": "E1 (⊥ c)", "relative_intensity": 46, "raman_active": true, "kinetic_energy": "S 90%"}, {"frequency_cm-1": 208, "symmetry": "E2", "relative_intensity": null, "raman_active": true, "kinetic_energy": "S 97%"}, {"frequency_cm-1": 210, "symmetry": "A (∥ c)", "relative_intensity": 17, "raman_active": true, "kinetic_energy": "S 87%"}, {"frequency_cm-1": 213, "symmetry": "E1 (⊥ c)", "relative_intensity": 30, "raman_active": true, "kinetic_energy": "S 93%"}, {"frequency_cm-1": 215, "symmetry": "B", "relative_intensity": null, "raman_active": false, "kinetic_energy": "S 92%"}, {"frequency_cm-1": 220, "symmetry": "E2", "relative_intensity": null, "raman_active": true, "kinetic_energy": "S 91%"}, {"frequency_cm-1": 222, "symmetry": "E1 (⊥ c)", "relative_intensity": 100, "raman_active": true, "kinetic_energy": "S 87%"}, {"frequency_cm-1": 229, "symmetry": "E2", "relative_intensity": null, "raman_active": true, "kinetic_energy": "S 93%"}, {"frequency_cm-1": 243, "symmetry": "B", "relative_intensity": null, "raman_active": false, "kinetic_energy": "S 97%"}, {"frequency_cm-1": 246, "symmetry": "A (∥ c)", "relative_intensity": 1, "raman_active": true, "kinetic_energy": "S 91%"}, {"frequency_cm-1": 264, "symmetry": "B", "relative_intensity": null, "raman_active": false, "kinetic_energy": "S 96%"}, {"frequency_cm-1": 273, "symmetry": "E2", "relative_intensity": null, "raman_active": true, "kinetic_energy": "S 92%"}, {"frequency_cm-1": 285, "symmetry": "E1 (⊥ c)", "relative_intensity": 20, "raman_active": true, "kinetic_energy": "S 97%"}, {"frequency_cm-1": 306, "symmetry": "B", "relative_intensity": null, "raman_active": false, "kinetic_energy": "S 99%", "motion": "stretches Cu–S"}, {"frequency_cm-1": 313, "symmetry": "A (∥ c)", "relative_intensity": 5, "raman_active": true, "kinetic_energy": "S 99%", "motion": "stretches Cu–S"}, {"frequency_cm-1": 320, "symmetry": "E2", "relative_intensity": null, "raman_active": true, "kinetic_energy": "S 75%, Cu 23%", "motion": "stretches Cu–S"}, {"frequency_cm-1": 321, "symmetry": "E1 (⊥ c)", "relative_intensity": 3, "raman_active": true, "kinetic_energy": "S 73%, Cu 26%", "motion": "stretches Cu–S"}, {"frequency_cm-1": 347, "symmetry": "A (∥ c)", "relative_intensity": 2, "raman_active": true, "kinetic_energy": "S 100%", "motion": "stretches Sn–S"}, {"frequency_cm-1": 350, "symmetry": "B", "relative_intensity": null, "raman_active": false, "kinetic_energy": "S 99%", "motion": "stretches Sn–S"}, {"frequency_cm-1": 355, "symmetry": "E1 (⊥ c)", "relative_intensity": 19, "raman_active": true, "kinetic_energy": "S 84%, Sn 16%", "motion": "stretches Sn–S"}, {"frequency_cm-1": 362, "symmetry": "E2", "relative_intensity": null, "raman_active": true, "kinetic_energy": "S 81%, Sn 17%", "motion": "stretches Sn–S"}, {"frequency_cm-1": 383, "symmetry": "B", "relative_intensity": null, "raman_active": false, "kinetic_energy": "S 80%, Sn 20%", "motion": "stretches Sn–S"}, {"frequency_cm-1": 384, "symmetry": "A (∥ c)", "relative_intensity": 14, "raman_active": true, "kinetic_energy": "S 81%, Sn 18%", "motion": "stretches Sn–S"}]}, "ground_state": {"method": "r²SCAN", "program": "our DFT code", "energy_above_hull_meV_per_atom": 0, "magnetic_order_without_4f_moments": "none"}, "notes_on_the_results": {"notes": ["The Born charges, as means over directions and each element's atoms, are 4.12 for Sm, 0.21 for Cu, 3.33 for Sn and −2.27 for S. A line's dipole needn't follow from the mean Born charges, since their principal values run from 3.44 to 5.06 for Sm and from −2.97 to −1.58 for S."]}, "run_times": {"this_property": ["Our DFT code, r²SCAN DFPT Γ-point phonons, permittivity and Born charges with their ground state (24 atoms, 45 k-points, 288-point k-mesh for the field's response in a reduced basis): 22 min on 16 vCPUs (AMD EPYC)."]}}